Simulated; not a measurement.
{"formula": "Tl2CaCdF6", "space_group": "P4/mmm", "property": "effective masses", "method": {"name": "r²SCAN without spin–orbit coupling or phonons, as the bare bands' conductivity masses, averaged over each edge's carriers at 300 K", "program": "The DFT code and BoltzTraP2 26.3.1", "known_error": "Without spin–orbit coupling, masses in compounds of Tl, Pb, Bi, Po or At can be far off, and in our tests on two lead chalcogenides were about four times the measured ones or more."}, "notes": ["A carrier's mass is the harmonic mean over directions.", "The distance to the next band is the least at one k-point, among the states within 0.1 eV of the edge.", "Spin–orbit coupling on its heavy atoms can change the masses markedly.", "Values are capped at 50 mₑ. A heavier mass is only rough, and the interpolation's noise can make it far too light.", "The remaining notes are on the crystal's structure and ground state.", "Without spin–orbit coupling, the gap in r²SCAN of a halide of Tl or Pb is typically about 10% too narrow.", "With spin–orbit coupling a gap in r²SCAN is usually too narrow, so it needn't be nearer the real one than the gap without."], "caution": "Some of these results are doubtful; see the notes after them.", "structure": {"cell": {"a": 4.43, "c": 8.839}, "sites": [["Tl", "2g", 0, 0, 0.2555], ["Ca", "1c", 0.5, 0.5, 0], ["Cd", "1d", 0.5, 0.5, 0.5], ["F", "2e", 0, 0.5, 0.5], ["F", "2f", 0, 0.5, 0], ["F", "2h", 0.5, 0.5, 0.2519]], "relaxed_in": "r²SCAN", "starting_structure": "a calculated one from the Alexandria database"}, "values": {"electron_mass_mₑ": 0.54, "electron_masses_by_direction_mₑ": {"in the ab plane": 0.76, "along c": 0.34}, "electron_density_of_states_mass_mₑ": 0.58, "effective_density_of_conduction_states_at_300_K_per_cm3": 1.1e+19, "conduction_bottom_at": "Γ", "distance_to_the_next_conduction_band_eV": 2.27, "hole_mass_mₑ": 1.0, "hole_masses_by_direction_mₑ": {"in the ab plane": 0.7, "along c": "over 50"}, "hole_density_of_states_mass_mₑ": 2.2, "effective_density_of_valence_states_at_300_K_per_cm3": 8.3e+19, "valence_top_at": "A", "distance_to_the_next_valence_band_eV": 0.23}, "ground_state": {"method": "r²SCAN", "program": "dft", "energy_above_hull_meV_per_atom": 25, "magnetic_order": "none"}, "notes_on_the_results": {"notes": ["Holes, whose edge lies at A: 0.70 mₑ in the ab plane and over 9400 along c, with a harmonic mean of 1.05. Their density-of-states mass, with all bands and valleys, is 2.22 mₑ. At the edge's own wavevector, the next band lies 0.45 eV lower. Among the states within 0.1 eV of the edge, that vertical distance falls to about 0.23 eV.", "HSE06 puts the valence top at R, so the holes' masses may differ from these.", "With spin–orbit coupling the valence top is at M, so the holes' masses may differ from these."]}, "run_times": {"this_property": ["r²SCAN single point with band energies, 3 runs (10 atoms, 75 k-points): from 5 s (bands at 1 k-point) to 7 s (bands at 61 k-points) on 4 vCPUs, summing to 18 s.", "r²SCAN single point with band energies, 4 runs (10 atoms, 75 k-points): from 4 s (bands at 181 k-points) to 12 s (bands at 250 k-points) on 16 vCPUs, summing to 30 s.", "BoltzTraP2, band interpolation and Boltzmann transport (10 atoms, 4 bands, 492 irreducible k-points): 21 s on 4 vCPUs (Intel Xeon).", "Together these used 11 vCPU-minutes."]}}